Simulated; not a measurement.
{"formula": "Ba2HfTiO6", "space_group": "P4mm", "property": "point defect", "of": {"defect": "Fe on Hf's site"}, "method": {"name": "HSE06 supercell at one k-point, with the atoms held where r²SCAN left them after a search in PBEsol, and corrected for its size", "program": "VASP 6.6.1, with our DFT code for the band gap and the permittivities, and pydefect 0.10.1 for the correction", "known_error": "Twelve levels of V to Ni in five semiconductors, none an oxide or halide, lay 0.2 eV too near the valence band on average and up to 0.75."}, "notes": ["Charges from +2 to −4 were calculated, in a supercell of 80 atoms whose images lie 11.5 Å apart. There, at one mean-value k-point, away from Γ, VASP relaxed 37 defect structures with PBEsol, and then, with r²SCAN, the best at each charge that the defect held. A relaxation stops, often at its first step in the second functional, once it is predicted to gain under 4 meV more in the first or 8 meV in the second, and that gain is counted. One that runs out of steps may have up to 50 meV left. The size correction (after Kumagai and Oba) uses a static permittivity of 24 to 56 by axis.", "Only the nearest neighbours are listed, so longer bonds may be left out.", "The remaining notes are on the crystal's structure and ground state.", "The gap in r²SCAN is typically 20 to 30% too narrow, by our tests."], "caution": "Some of these results are doubtful; see the notes after them.", "values": {"host_band_gap_eV": 4.05, "stable_charges": [2, 1, 0, -1, -2], "transition_levels": [{"charges": "+2/+1", "above_valence_band_eV": 0.27, "below_conduction_band_eV": 3.78}, {"charges": "+1/0", "above_valence_band_eV": 0.46, "below_conduction_band_eV": 3.59}, {"charges": "0/-1", "above_valence_band_eV": 0.53, "below_conduction_band_eV": 3.52}, {"charges": "-1/-2", "above_valence_band_eV": 2.73, "below_conduction_band_eV": 1.32}]}, "structure": {"cell": {"a": 5.75, "c": 4.173}, "sites": [["Ba", "2c", 0.5, 0, 0], ["Hf", "1a", 0, 0, 0.4912], ["Ti", "1b", 0.5, 0.5, 0.529], ["O", "1a", 0, 0, 0.9874], ["O", "1b", 0.5, 0.5, 0.9613], ["O", "4d", 0.257, 0.257, 0.4826]], "relaxed_in": "r²SCAN", "starting_structure": "a calculated one, made by putting other elements into a structure from the Materials Project or the Crystallography Open Database and relaxing it with the learned potential PET-OMat"}, "ground_state": {"method": "r²SCAN", "program": "our DFT code", "energy_above_hull_meV_per_atom": 2, "magnetic_order": "none"}, "notes_on_the_results": {"notes": ["VASP then ran HSE06 on five of the defect's structures and on the perfect cell, with the atoms held. Those are the states that were stable in r²SCAN or might become so, with any other spin that lay lowest in PBEsol but that neither of the two could hold, and the hybrid hasn't tested any other charge. The valence-band top is the perfect cell's highest level, moved by r²SCAN's step from its k-point to the true top, and the gap of 4.1 eV is HSE06's by our DFT code. These values leave out spin–orbit coupling, which hardly changes the ground state's gap.", "As the Fermi level rises through the gap, the defect's charge goes from +2 to +1, then 0, then −1, then −2. (+2/+1) lies 0.27 eV above the valence-band top and 3.78 eV below the conduction-band bottom. (+1/0) lies 0.46 eV above the valence-band top and 3.59 eV below the conduction-band bottom. (0/−1) lies 0.53 eV above the valence-band top and 3.52 eV below the conduction-band bottom. (−1/−2) lies 2.73 eV above the valence-band top and 1.32 eV below the conduction-band bottom.", "Counting from the valence-band top, the study from r²SCAN's energies, in the same gap, has (+2/+1) at 0.64 eV; (+1/0) at 1.16 eV; (0/−1) at 1.20 eV; (−1/−2) at 2.99 eV.", "At a charge of −2, with four unpaired electrons and 93% of the atoms' spin on one Fe, it has 6 O at 2.06 to 2.17 Å, where Hf had 6 O at 2.07 to 2.10 Å. At a charge of −1, with five unpaired electrons and 85% of the atoms' spin on one Fe, it has 6 O at 2.04 to 2.12 Å, where Hf had 6 O at 2.07 to 2.10 Å. At a charge of 0, with four unpaired electrons and 89% of the atoms' spin on one Fe, it has 6 O at 1.82 to 2.20 Å, where Hf had 6 O at 2.07 to 2.10 Å. At a charge of +1, with three unpaired electrons and 89% of the atoms' spin on one Fe, it has 6 O at 1.80 to 2.06 Å, where Hf had 6 O at 2.07 to 2.10 Å. At a charge of +2, with four unpaired electrons and 66% of the atoms' spin on one Fe, it has 6 O at 1.81 to 2.07 Å, where Hf had 6 O at 2.07 to 2.10 Å.", "At a charge of +2, HSE06 leaves a force of 0.7 eV/Å, net of any in the perfect cell, on an atom, so that state might gain up to some tenths of an eV by relaxing.", "Where Fe has a partly filled d or f shell, its levels are less sure, since its structures and spins come from semilocal functionals, and a hybrid too can misplace such a shell. That near the valence-band top, and at so high a charge, (+2/+1) may not lie in the gap at all, given the error of the correction for the cell's size.", "The charges +1 and 0 are stable by 0.10 eV at most, which is within this method's error, so they may not all be stable. In such a compound of Ti, HSE06's gap may be too wide as well as too narrow, and the levels' depths err with it."]}, "run_times": {"this_property": ["Our DFT code, r²SCAN single point (10 atoms, 72 k-points): 6 s on 4 vCPUs (AMD EPYC 9R45).", "Our DFT code, HSE06 single point with band energies (10 atoms, 64 k-points, bands at 1 k-point): 40 s on 16 vCPUs (AMD EPYC).", "Our DFT code, r²SCAN single point with band energies (10 atoms, 175 k-points, bands at 4 k-points): 6 s on 4 vCPUs (AMD EPYC 9R45).", "Our DFT code, r²SCAN DFPT Γ-point phonons, permittivity and Born charges with their ground state (10 atoms, 175 k-points, further k-points of its own for the field's response): 68 s on 4 vCPUs (AMD EPYC 9R45).", "pydefect, finite-size charge corrections, 41 runs: 2 to 3 s each on 4 vCPUs, summing to 1.7 min.", "Its runs, timed or not, include those on the perfect crystal, and the semilocal search for the defect's structures."]}}